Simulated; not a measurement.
{"formula": "Sr4TeS3", "space_group": "R-3m", "property": "quasiparticle band gap", "method": {"name": "G₀W₀ from r²SCAN, without phonons or spin–orbit coupling, but for the values that name the coupling", "program": "dft", "known_error": "In our tests on 16 semiconductors with heavy atoms, none an oxide, G₀W₀ from r²SCAN missed the measured band gap by 0.2 eV on average without spin–orbit coupling, and by 0.13 with it."}, "notes": ["For the gap with spin–orbit coupling, each band edge is moved as the coupling moves it in r²SCAN.", "Excitons absorb light below this gap: by some tens of meV in a covalent semiconductor, by up to several tenths of an eV in an oxide, and by 1 to 4 eV where molecular ions or separate groups, such as NO₂⁻ or VO₄³⁻, hold them.", "The DFT code gives the quasiparticle levels, and our own scripts extrapolate them in plane waves and k-points and interpolate them onto a denser mesh of k-points.", "Coordinates of k are in the reciprocal axes of the conventional cell."], "values": {"band_gap_eV": 3.18, "gap_type": "indirect", "valence_top_at": "Γ", "conduction_bottom_at": "zone-boundary point k = (0, 0.5, 1)", "least_direct_gap_eV": 3.82, "least_direct_gap_at": "zone-boundary point k = (0, 0.5, 1)", "numerical_error_eV": 0.08, "quasiparticle_weight_at_valence_top": 0.79, "quasiparticle_weight_at_conduction_bottom": 0.82, "gap_between_the_same_states_in_r²SCAN_eV": 1.85, "gap_between_the_same_states_with_bare_exchange_eV": 7.8, "band_gap_with_spin_orbit_eV": 2.94, "least_direct_gap_with_spin_orbit_eV": 3.77}, "structure": {"cell": {"a": 4.357, "c": 42.986}, "sites": [["Sr", "6c", 0, 0, 0.127], ["Sr", "6c", 0, 0, 0.3812], ["Te", "3a", 0, 0, 0], ["S", "3b", 0, 0, 0.5], ["S", "6c", 0, 0, 0.2459]], "relaxed_in": "r²SCAN+rVV10", "starting_structure": "a calculated one from the Alexandria database"}, "ground_state": {"method": "r²SCAN+rVV10", "program": "dft", "energy_above_hull_meV_per_atom": 31, "band_gap_eV": 1.8, "band_gap_with_spin_orbit_eV": 1.56, "magnetic_order": "none"}, "notes_on_the_results": {"notes": ["G₀W₀ starts from r²SCAN without rVV10, whose gap on this structure is 1.85 eV.", "On 25 k-points, with the screening and the empty bands cut off at 100 eV, G₀W₀'s gap is an unconverged 2.93 eV. Extrapolating the mesh, from 16 and 25 points, changes that by +0.05 eV. Extrapolating the basis, by runs with harder PAW files and cutoffs of up to 260 eV on a coarser mesh, and by a remainder that is fitted to higher cutoffs in small cells, changes it by +0.20 eV. The numerical error is about ±0.08 eV, mostly from the basis."]}, "run_times": {"this_property": ["G₀W₀@r²SCAN quasiparticle energies with their ground state, 5 runs (8 atoms): from 10 s (4 k-points, 572 bands, 100 eV screening cutoff) to 28 s (4 k-points, 1,171 bands, 165 eV screening cutoff) on 4 vCPUs (Intel Xeon), summing to 1.7 min.", "G₀W₀@r²SCAN quasiparticle energies with their ground state (8 atoms, 4 k-points, 2,280 bands, 260 eV screening cutoff): 38 s on 16 vCPUs (Intel Xeon).", "r²SCAN+rVV10 single point with band energies (8 atoms, 49 k-points, bands at 4 k-points): 7 s on 4 vCPUs (Intel Xeon).", "r²SCAN single point, 2 runs (8 atoms): 7 s (49 k-points) and 13 s (196 k-points) on 4 vCPUs (AMD EPYC).", "r²SCAN single point with band energies, 2 runs (8 atoms, 49 k-points): 8 s (bands at 13 k-points) and 9 s (bands at 41 k-points) on 4 vCPUs (AMD EPYC).", "r²SCAN+SOC single point with band energies (8 atoms, 49 k-points, with a search for the band edges over many further k-points): 10 s on 16 vCPUs (Intel Xeon).", "Together these used 22 vCPU-minutes."]}}